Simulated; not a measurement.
{"formula": "SrPu(PO4)2", "space_group": "C2/m", "property": "effective masses", "method": {"name": "r²SCAN without spin–orbit coupling or phonons, as the bare bands' conductivity masses, averaged over each edge's carriers at 300 K", "program": "The DFT code and BoltzTraP2 26.3.1"}, "notes": ["A carrier's mass is the harmonic mean over directions.", "The distance to the next band is the least at one k-point, among the states within 0.1 eV of the edge.", "A density-of-states mass is that of one band with both spins which would hold as many carriers.", "The moments are held in their order, which a real crystal may have lost at 300 K. Another order, even of nearly the same energy, can halve or double a heavy mass.", "Values are capped at 50 mₑ. A heavier mass is only rough, and the interpolation's noise can make it far too light.", "In reality an actinide's 5f bands are much changed by spin–orbit coupling and by correlation, which are left out, so the figures for any edge that is made of them are only a rough guide.", "Coordinates of k are in the reciprocal axes of the conventional cell.", "The remaining notes are on the crystal's structure and ground state.", "A partly filled 5f shell has several states in r²SCAN, and a calculation can end in one that is up to 0.1 eV per atom above the lowest, with another gap and another ranking of the magnetic orders.", "r²SCAN puts the filled 5f levels of plutonium too high and the empty ones too low, so the real gap may be much wider than r²SCAN's, as it was by 1.5 to 2 eV in our tests of three dioxides.", "r²SCAN can choose the wrong magnetic order, or give one to a crystal that really has none."], "caution": "Some of these results are doubtful; see the notes after them.", "structure": {"cell": {"a": 8.007, "b": 5.335, "c": 7.983, "beta": 91.79}, "sites": [["Sr", "2a", 0, 0, 0], ["Pu", "2c", 0, 0, 0.5], ["P", "4i", 0.3825, 0, 0.7389], ["O", "4i", 0.2673, 0, 0.5789], ["O", "4i", 0.2995, 0, 0.9051], ["O", "8j", 0.0076, 0.2612, 0.2758]], "relaxed_in": "r²SCAN", "starting_structure": "a calculated one from the Open Quantum Materials Database"}, "values": {"electron_mass_mₑ": "over 50", "electron_masses_by_direction_mₑ": {"normal to the bc plane": "over 50", "along b": "over 50", "along c": "over 50"}, "electron_density_of_states_mass_mₑ": 20, "effective_density_of_conduction_states_at_300_K_per_cm3": 2.3e+21, "conduction_bottom_at": "zone-boundary point k = (1, 0, −0.5)", "distance_to_the_next_conduction_band_of_its_spin_eV": 0.53, "distance_to_the_conduction_bottom_of_the_other_spin_eV": 0.92, "hole_mass_mₑ": 12, "hole_masses_by_direction_mₑ": {"along b": 8.8, "normal to the bc plane": 9.3, "along c": 46}, "hole_density_of_states_mass_mₑ": 11, "effective_density_of_valence_states_at_300_K_per_cm3": 8.9e+20, "valence_top_at": "zone-boundary point k = (0.5, 0.5, 0)", "distance_to_the_next_valence_band_of_its_spin_eV": 0.09, "distance_to_the_valence_top_of_the_other_spin_eV": 0.44}, "ground_state": {"method": "r²SCAN", "program": "dft", "energy_above_hull_meV_per_atom": 10, "magnetic_order": "ferromagnetic", "kind_of_order_is_decided_in_this_method": false}, "notes_on_the_results": {"notes": ["Electrons, whose edge lies at the zone-boundary point k = (1, 0, −0.5): 98 mₑ normal to the bc plane, 140 along b and 1000 along c, with a harmonic mean of 160. Their density-of-states mass, that of one band with both spins which would hold as many carriers as all their valleys do, is 20.5 mₑ. At the edge's own wavevector, the next band of its spin lies 0.89 eV higher. Among the states within 0.1 eV of the edge, that vertical distance falls to about 0.53 eV. The other spin's edge lies about 0.92 eV higher.", "HSE06 puts the conduction bottom at zone-boundary point k = (1, 0, 0), so the electrons' masses may differ from these.", "HSE06 puts the valence top at Γ, so the holes' masses may differ from these.", "The gap of these bands, 1.28 eV, is well under HSE06's, 2.97, so their edges may be other states than the real ones, or have other shapes.", "The remaining notes are on the crystal's structure and ground state.", "The ground state's moments on plutonium are the spins alone, without the orbital moments that spin–orbit coupling brings. The real moments on plutonium, and their order, may be quite different, or they may vanish.", "The magnetic order is undecided, since the lowest states are too close to rank with confidence."], "on_the_method": {"known_error": "We have no test on magnets or on bands as narrow as its electrons' and holes', whose masses depend strongly on the functional, and whose real carriers often hop as small polarons."}}, "run_times": {"this_property": ["r²SCAN single point with band energies, 5 runs (12 atoms, 256 k-points, spin-polarised): from 27 s (bands at 320 k-points) to 1.9 min (bands at 300 k-points) on 16 vCPUs, summing to 5.5 min.", "BoltzTraP2, band interpolation and Boltzmann transport (12 atoms, 7 bands, 355 irreducible k-points): 7 s on 4 vCPUs (AMD EPYC).", "Together these used 89 vCPU-minutes."]}}